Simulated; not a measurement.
{"formula": "C22H20N2O3", "space_group": "P1", "property": "refractive index and optical absorption", "method": {"name": "r²SCAN+rVV10 by independent particles, moved to HSE06's gap, without excitons, local fields, phonons or spin–orbit coupling", "program": "dft", "known_error": "In our tests on three crystals of molecules or rare-gas atoms the refractive index was 6 to 9% too high, partly because their relaxed cells are denser than the measured ones."}, "notes": ["Local fields, which are strong in a molecule or a molecular ion, would lower the index most along its bonds, and can halve the birefringence, though they hardly changed a carbonate's.", "The onsets rest on HSE06's gap, which is too narrow in such crystals, and leave out excitons, which lower a real edge and so take back much of that error, or reverse it. In our two tests, that gap lay 0.3 and 0.4 eV above the measured edge of absorption.", "The remaining notes are on the crystal's structure and ground state.", "In a crystal of molecules, the gap in r²SCAN+rVV10 was typically 35 to 45% narrower than by G₀W₀ in our tests."], "values": {"refractive_index_at_long_wavelengths": 1.74, "electronic_permittivity": 3.04, "refractive_index_at_589_nm": 1.78, "refractive_index_at_589_nm_by_polarisation": {"at 45° from c": 1.73, "at 49° from b": 1.77, "at 34° from a": 1.84}, "birefringence_at_long_wavelengths": 0.1, "birefringence_at_589_nm": 0.105, "abbe_number": 25, "onset_of_direct_absorption_at_1_per_μm_eV": 3.16, "onset_above_band_gap_eV": 0.0, "onset_of_direct_absorption_at_10_per_μm_eV": 4.82, "direct_absorption_at_589_nm_per_μm": 0, "efficiency_of_an_ideal_solar_cell_0.5_μm_thick_by_direct_absorption_percent": 0.6}, "structure": {"cell": {"a": 7.235, "b": 7.918, "c": 8.866, "alpha": 65.4, "beta": 71.75, "gamma": 81.04}, "sites": [["C", "1a", 0, 0, 0], ["C", "1a", 0.0124, 0.6313, 0.6363], ["C", "1a", 0.0943, 0.1549, 0.3803], ["C", "1a", 0.1451, 0.4855, 0.2303], ["C", "1a", 0.1785, 0.1107, 0.8876], ["C", "1a", 0.2091, 0.3079, 0.3196], ["C", "1a", 0.2414, 0.2355, 0.9335], ["C", "1a", 0.2836, 0.0886, 0.7353], ["C", "1a", 0.4069, 0.3376, 0.8281], ["C", "1a", 0.4513, 0.1877, 0.6324], ["C", "1a", 0.513, 0.3135, 0.6774], ["C", "1a", 0.6426, 0.7407, 0.7868], ["C", "1a", 0.6641, 0.9335, 0.0141], ["C", "1a", 0.6814, 0.7246, 0.6296], ["C", "1a", 0.7384, 0.7336, 0.0371], ["C", "1a", 0.7892, 0.7077, 0.8681], ["C", "1a", 0.827, 0.0705, 0.9237], ["C", "1a", 0.848, 0.3597, 0.2559], ["C", "1a", 0.8672, 0.6709, 0.5533], ["C", "1a", 0.9138, 0.183, 0.3479], ["C", "1a", 0.9625, 0.5135, 0.1981], ["C", "1a", 0.9742, 0.6511, 0.7922], ["H", "1a", 0.0894, 0.6223, 0.8541], ["H", "1a", 0.1566, 0.5862, 0.5793], ["H", "1a", 0.146, 0.0158, 0.4475], ["H", "1a", 0.1609, 0.2526, 0.0519], ["H", "1a", 0.2339, 0.6038, 0.1865], ["H", "1a", 0.2357, -0.0088, 0.6993], ["H", "1a", 0.351, 0.289, 0.3416], ["H", "1a", 0.4544, 0.4342, 0.8654], ["H", "1a", 0.5351, 0.1645, 0.5176], ["H", "1a", 0.4963, 0.7795, 0.8466], ["H", "1a", 0.5513, 0.9746, 0.9465], ["H", "1a", 0.5662, 0.7527, 0.5673], ["H", "1a", 0.6444, 0.39, 0.5965], ["H", "1a", 0.6195, 0.6431, 0.1307], ["H", "1a", 0.7091, 0.3753, 0.2287], ["H", "1a", 0.7752, 0.2062, 0.9268], ["H", "1a", 0.824, 0.0652, 0.3914], ["H", "1a", 0.8747, 0.0877, 0.7882], ["H", "1a", 0.898, 0.6588, 0.4304], ["H", "1a", 0.9623, -0.0018, 0.1302], ["O", "1a", 0.0529, 0.8139, 0.0087], ["O", "1a", 0.4302, 0.8136, 0.2832], ["O", "1a", 0.5892, 0.0484, 0.2354], ["N", "1a", 0.5531, 0.9316, 0.1931], ["N", "1a", 0.8935, 0.6953, 0.1202]], "relaxed_in": "r²SCAN+rVV10", "starting_structure": "a measured one from the Crystallography Open Database"}, "ground_state": {"method": "r²SCAN+rVV10", "program": "dft", "energy_above_hull_meV_per_atom": 289, "magnetic_order": "none"}, "notes_on_the_results": {"notes": ["Every transition is moved up by 1.09 eV, which makes the least direct gap 3.16 eV, as in HSE06. That is also its band gap.", "The transition across r²SCAN+rVV10's least direct gap, at Γ, is weak: its Kane energy 2|p|²/m is 0.04 eV, as a mean over polarisations. The first transition at that point whose mean Kane energy is 1 eV or more lies 2.30 eV higher.", "Some polarisation reaches 1 per μm at 3.16 eV, and each has done so by 4.45 eV. But they don't all reach it at once until 4.79 eV.", "Up to 10 eV, the mean ε₂, smoothed by 0.1 eV, has peaks of 0.26 at 4.3 eV, 2.2 at 5.5 eV and 7.8 at 6.3 eV.", "Sunlight (AM1.5G) offers 1.2 mA/cm² above the band gap of 3.16 eV, of which a film 500 nm thick on a mirror, with no reflection at its front, absorbs 0.2. With only the radiative loss of a perfect absorber with that gap, a film's efficiency would be 0.6%."]}, "run_times": {"this_property": ["HSE06 single point with band energies (47 atoms, 36 k-points, bands at 6 k-points): 33 s on 32 vCPUs (AMD EPYC).", "r²SCAN+rVV10 single point with independent-particle optics (47 atoms, 45 k-points, 178 bands, k·p interpolation between the k-points): 41 s on 16 vCPUs (AMD EPYC).", "r²SCAN+rVV10 single point with independent-particle optics (47 atoms, 45 k-points, 1 k-point for the optics, 61 empty bands): 50 s on 16 vCPUs (AMD EPYC).", "Together these used 42 vCPU-minutes."]}}